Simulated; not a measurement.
{"formula": "V2O3F3", "space_group": "P1", "property": "Bader charges", "method": {"name": "r²SCAN+U (U = 1 eV on V), with Bader's analysis of the density", "program": "our DFT code", "known_error": "In our tests on over 100 crystals, our DFT code's and VASP's mean charges of an element differed by 0.01 e in the median, and by about 0.3 e at most, in perchlorates, where our DFT code's match a calculation with all the electrons."}, "notes": ["Sites are numbered by element in the order of the structure's list, and are given only where an element's atoms differ by 0.05 e or more.", "A Bader charge is not an oxidation state: in a salt it's usually smaller, and in an alloy it also counts how the atoms share the space.", "Our own script averages the atoms' charges, and gives any maximum of the density on a bond between two like atoms of a non-metal or metalloid to those atoms.", "The remaining notes are on the crystal's structure and ground state.", "r²SCAN+U can choose the wrong magnetic order, or give one to a crystal that really has none.", "A U can give moments to a compound with one d electron that really has none, as it does the metal SrVO₃, and VO₂, whose ions really pair."], "caution": "The crystal's structure or ground state is in some doubt; see the notes after the results.", "structure": {"cell": {"a": 5.165, "b": 5.154, "c": 12.987, "alpha": 88.94, "beta": 89.8, "gamma": 60.29}, "sites": [["V", "1a", 0, 0, 0], ["V", "1a", 0.0265, 0.9633, 0.5], ["V", "1a", 0.3223, 0.3583, 0.3408], ["V", "1a", 0.391, 0.3447, 0.8275], ["V", "1a", 0.6467, 0.657, 0.1588], ["V", "1a", 0.7209, 0.6298, 0.6685], ["O", "1a", 0.0063, 0.4257, 0.7408], ["O", "1a", 0.1342, 0.2334, 0.4044], ["O", "1a", 0.2675, 0.6532, 0.4074], ["O", "1a", 0.3703, 0.7664, 0.0755], ["O", "1a", 0.4376, 0.5542, 0.7379], ["O", "1a", 0.602, 0.4369, 0.2387], ["O", "1a", 0.6791, 0.249, 0.9039], ["O", "1a", 0.8047, 0.9125, 0.0748], ["O", "1a", 0.9239, 0.7715, 0.5748], ["F", "1a", 0.0437, 0.5648, 0.2374], ["F", "1a", 0.1066, 0.6684, 0.905], ["F", "1a", 0.2523, 0.1045, 0.9066], ["F", "1a", 0.3562, 0.9189, 0.5763], ["F", "1a", 0.4724, 0.996, 0.2381], ["F", "1a", 0.585, 0.9953, 0.7462], ["F", "1a", 0.7001, 0.0843, 0.3995], ["F", "1a", 0.7675, 0.3448, 0.5664], ["F", "1a", 0.9415, 0.3513, 0.0743]], "relaxed_in": "r²SCAN+U (U = 1 eV on V)", "starting_structure": "a calculated one from the Materials Project"}, "values": {"mean_charges_e": {"V": 2.35, "O": -0.87, "F": -0.7}, "charges_of_unlike_sites_e": {"V1": 2.29, "V2": 2.29, "V3": 2.41, "V4": 2.42, "V5": 2.41, "V6": 2.29, "O1": -0.84, "O2": -0.85, "O3": -0.89, "O4": -0.89, "O5": -0.9, "O6": -0.84, "O7": -0.88, "O8": -0.84, "O9": -0.89}, "mean_basin_volumes_Å3": {"V": 6.7, "O": 14.7, "F": 13.7}}, "ground_state": {"method": "r²SCAN+U", "program": "our DFT code", "energy_above_hull_meV_per_atom": 16, "magnetic_order": "antiferromagnetic"}, "notes_on_the_results": {"notes": ["The remaining notes are on the crystal's structure and ground state.", "Another structure of this formula, one built by analogy in space group P-1, is large and not calculated here, and lies about 11 meV per atom below the crystal by learned potentials' estimate. The estimate rests on a structure that a learned potential relaxed, and DFT didn't."]}, "run_times": {"this_property": ["Our DFT code, r²SCAN+U single point with Bader charges (48 atoms, 96 k-points, spin-polarised): 4.7 min on 16 vCPUs (AMD EPYC)."]}}